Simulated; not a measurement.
{"fragment": "BH3", "formula": "BH3", "face": "Ir(111)", "about": "Part of a network of reactions for the thermal atomic layer deposition of Ir on itself. The slab was cut from the crystal at rev-vdW-DF2's lattice (a = 3.859 Å), and is 11.1 Å thick, with its lowest 67% of atoms held. In rev-vdW-DF2's tests of this slab with Cl, CO and an adatom, a finer k-mesh than the energies' moved an energy of adsorption by up to 0.02 eV (1.0%), a wider cell (where the site was the same) by 0.05 eV (2.3%), and more held layers by 0.06 eV (2.9%), where the percentages are of those energies' mean size.", "method": "Plane-wave PAW DFT. rev-vdW-DF2 made the structures and vibrations, from starts that learned potentials proposed, and r²SCAN+rVV10, optB88-vdW and RPBE are single points on those structures. optB88-vdW is close kin to rev-vdW-DF2, so their agreement shows little, and RPBE has no dispersion, so it binds large fragments too weakly. A star marks what is adsorbed. Each fragment is alone in its cell on a clean face, where a film that grows is crowded and rough. Energies are electronic, with no zero-point energy unless they say so. The slab is Ir96, with its lowest 64 atoms held, in a cell of 1.03 nm² by 25 Å, with a dipole correction. Its k-mesh is 2×2 shifted for structures and 3×3 shifted for energies, which are extrapolated from a Gaussian smearing of 0.2 eV. Each energy had a search for lower electronic states. rev-vdW-DF2's also tested for a magnet, and the other methods have spin only where it found one. Free molecules and solids were relaxed in rev-vdW-DF2 too, in cells and meshes of their own, and each method has one cutoff for them and the slab. Atoms count as bonded within 1.22 times the sum of their covalent radii plus 0.1 Å, and hollows of different stacking aren't told apart. Wavenumbers are with the slab held still, so by the reduced mass the stretch of a bond to one of its atoms is too low, by up to about half where that atom is much the lighter.", "search": "The learned potential PET-MAD relaxed 32 starts, which were made by docking it at random sites. It then tried 16 changes to the lowest. Another learned potential relaxed 96 more starts. DFT relaxed 2 of the proposed structures.", "known_errors": ["Against 9 binding energies of H, O and small molecules on Ru, Rh and Ir, derived from measurements, the mean absolute error was 0.33 eV (29% of the mean size) in rev-vdW-DF2, 0.49 (43%) in r²SCAN+rVV10, 0.33 (29%) in optB88-vdW and 0.29 (25%) in RPBE. In rev-vdW-DF2, all of them were too strong. RPBE's error is mostly that of NH₃ and two alkanes, which it binds too weakly or not at all. In rev-vdW-DF2, 7 differences between them of over 0.2 eV (0.61 on average) were 25% off, and 100% had the right sign. So rev-vdW-DF2 missed our pass mark (0.2 eV and 25%, with differences under 50% off and 85% right in sign). Trends between faces are barely tested. No measured case had a halogen, a precursor or a large ligand, or was on Mo or a compound.", "A random 75 early fragments were searched again, about three times as hard and from another seed. In rev-vdW-DF2 that found a state over 0.1 eV lower (3% of a mean formation energy) in 6 of them, by at most 0.8 eV. The larger ones among them had had about 50 to 65 starts on PET-MAD, where later ones have 112."], "first_starts_that_became_something_else_on_PET-MAD": {"BH* + 2 H*": 19}, "adsorption_energy_eV": {"reaction": "BH3(g) → BH3*", "rev-vdW-DF2": -2.78, "r²SCAN+rVV10": -3.21, "optB88-vdW": -2.49, "RPBE": -2.15, "range": "1.06 eV, 40% of their mean size (0.72 eV without RPBE)", "signs": "agree"}, "desorption": {"about": "Whole, by detailed balance with an ideal gas, assuming that every collision sticks with no barrier, on 15 sites a nm². It may react sooner. The adsorbate's atoms vibrate harmonically on a rigid slab, with imaginary modes and those under 50 cm⁻¹ raised to that, which understates the entropy of what is loosely bound.", "°C": [200, 300, 400], "rev-vdW-DF2_zero_point_change_on_adsorbing_eV": -0.01, "free_energy_of_adsorption_at_10_Pa_eV": {"rev-vdW-DF2": [-1.65, -1.4, -1.15], "r²SCAN+rVV10": [-2.08, -1.83, -1.58], "optB88-vdW": [-1.36, -1.11, -0.86], "RPBE": [-1.01, -0.76, -0.52]}, "log10_rate_constant_per_s": {"rev-vdW-DF2": [-13.2, -8.0, -4.4], "r²SCAN+rVV10": [-17.8, -11.8, -7.6], "optB88-vdW": [-10.1, -5.4, -2.2], "RPBE": [-6.5, -2.4, 0.4], "range": [11.3, 9.4, 8.0], "range_without_RPBE": [7.7, 6.4, 5.4]}}, "in_rev-vdW-DF2": {"bonded": "B to 3 Ir; H to 1 Ir (×3)", "bonds_to_the_slab_Å": {"B1–Ir(s)": [2.12, 2.13, 2.13], "H2–Ir(s)": [1.82], "H3–Ir(s)": [1.81], "H4–Ir(s)": [1.81]}, "own_bonds_Å": {"B1–H2": 1.34, "B1–H3": 1.35, "B1–H4": 1.35}, "bader_charge_e": 0.02, "bader_charges_e": {"B1": 0.97, "H2": -0.32, "H3": -0.31, "H4": -0.32}, "work_function_eV": {"clean": 5.75, "with_it": 5.41}, "d_band_centre_of_the_bonded_atoms_when_clean_eV": -2.13, "largest_move_of_a_slab_atom_Å": 0.11, "wavenumbers_cm-1": "419 419 479 582 587 603 786 792 1164 1726 1772 1781", "poses_and_their_eV_above_it_on_the_structures_mesh": [["B to 3 Ir; H to 1 Ir (×3)", 0.0], ["B to 3 Ir; H to 1 Ir (×3)", 0.08]], "structure_Å": "B1 0.00 0.00 1.44; H2 1.10 -0.64 1.86; H3 0.00 1.28 1.86; H4 -1.11 -0.63 1.86; Ir(s) 1.42 -0.82 0.08; Ir(s) -0.01 1.64 0.08; Ir(s) -1.43 -0.81 0.08"}, "run_times": ["a search for a fragment's poses with the learned potential PET-MAD (100 atoms): 188 s on 16 vCPUs (AMD EPYC).", "relaxations with a learned potential, and not DFT (100 atoms): 15 s on one shared H100.", "rev-vdW-DF2 relaxation of a slab, 3 runs (96 to 100 atoms): 58 to 130 s each on 16 vCPUs (AMD EPYC).", "rev-vdW-DF2 single point on a slab, with a search for lower electronic states, 3 runs (96 to 100 atoms): 31 to 508 s each on 16 vCPUs (AMD EPYC).", "r²SCAN+rVV10 single point on a slab, with a search for lower electronic states, 2 runs (96 to 100 atoms): 200 to 328 s each on 16 vCPUs (AMD EPYC).", "optB88-vdW single point on a slab, with a search for lower electronic states, 2 runs (96 to 100 atoms): 49 to 68 s each on 16 vCPUs (AMD EPYC).", "RPBE single point on a slab, with a search for lower electronic states, 2 runs (96 to 100 atoms): 59 to 61 s each on 16 vCPUs (AMD EPYC).", "rev-vdW-DF2 force constants of an adsorbate by finite differences in the DFT code (100 atoms): 557 s on 16 vCPUs (AMD EPYC)."]}